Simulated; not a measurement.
{"formula": "Ba2Pd4InSn", "space_group": "P-3m1", "property": "Mössbauer parameters", "of": {"nucleus": "119Sn"}, "method": {"name": "r²SCAN", "program": "dft", "known_error": "In our tests its isomer shifts missed 27 measured ones by 0.12 mm/s on average, and its splittings were typically a quarter off, and too large for tin(II)."}, "notes": ["The parameters are for atoms at rest. Velocities are for the γ ray of 23.87 keV. The splitting has the sign of eQVzz, for the excited level's tabulated quadrupole moment Q of −132 mb (Stone, IAEA, INDC(NDS)-0833, 2021).", "The isomer shift is against CaSnO₃ or SnO₂, from the density at the nucleus by a straight line that is fitted to the measured shifts of 27 sites. How well it ranks similar crystals hasn't been tested.", "Spin–orbit coupling is left out, which can move the gradients at and beside In and Sn. In our tests it moved some heavy elements' by next to nothing, and Bi's in Bi₂Se₃ by over half."], "values": {"sites": {"Sn": {"isomer_shift_mm_per_s": 1.66, "quadrupole_splitting_mm_per_s": -1.22, "Vzz_1e21_V_per_m2": 14.7, "asymmetry": 0, "Vzz_axis": "along c"}}}, "structure": {"cell": {"a": 4.655, "c": 11.088}, "sites": [["Ba", "2d", "1/3", "2/3", 0.2533], ["Pd", "2d", "1/3", "2/3", 0.5432], ["Pd", "2d", "1/3", "2/3", 0.9609], ["In", "1a", 0, 0, 0], ["Sn", "1b", 0, 0, 0.5]], "relaxed_in": "r²SCAN", "starting_structure": "a calculated one from the Open Quantum Materials Database"}, "ground_state": {"method": "r²SCAN", "program": "dft", "energy_above_hull_meV_per_atom": 20, "magnetic_order": "none"}, "notes_on_the_results": {"notes": ["By Löwdin's projections, Sn's valence shell holds 1.35 s and 2.90 p electrons, of which the p orbital along the axis of Vzz holds 0.90 electrons, and the two across it 1.00 each on average. These counts move charge from anions to cations, so they compare only between sites with like neighbours, and to about 0.03 electron. In our tests an imbalance of under 0.2 electron followed the gradient poorly. In a few test crystals an s electron was worth about +3.6 mm/s of shift, and a p electron −0.4."]}, "run_times": {"this_property": ["r²SCAN single point with electric field gradients, 2 runs (8 atoms): 12 s (1,125 k-points) and 16 s (1,944 k-points) on 16 vCPUs (AMD EPYC).", "r²SCAN single point (8 atoms, 540 k-points): 26 s on 4 vCPUs (AMD EPYC).", "Together these used 9.2 vCPU-minutes."]}}